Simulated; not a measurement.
{"formula": "C8H20N4P2S2", "space_group": "P2_1/c", "property": "electric field gradients and quadrupole couplings", "method": {"name": "r²SCAN+rVV10", "program": "dft", "known_error": "In our tests on 74 crystals, 83 quadrupole couplings of various elements lay typically 10% from the measured ones, and within 25% four times in five, though small ones can be far off."}, "notes": ["The gradients are for atoms at rest. Vzz is the tensor's principal value of largest size. A coupling is the size of eQVzz/h, for the isotope's tabulated quadrupole moment Q (Stone, IAEA, INDC(NDS)-0833, 2021). A site's number counts its element's sites in the structure's order.", "Our tests had no ²H, and no ¹⁴N in a molecule. Where water or a CH₃, NH₃ or NH₄ group turns, a measured coupling is an average, and can be far smaller.", "The remaining notes are on the crystal's structure and ground state.", "In a crystal of molecules, the gap in r²SCAN+rVV10 was typically 35 to 45% narrower than by G₀W₀ in our tests."], "structure": {"cell": {"a": 6.33, "b": 11.765, "c": 10.788, "beta": 115.67}, "sites": [["C", "4e", 0.0953, 0.0103, 0.0678], ["C", "4e", 0.0838, 0.6677, 0.1134], ["C", "4e", 0.1252, 0.1787, 0.7662], ["C", "4e", 0.3313, 0.5415, 0.6084], ["H", "4e", 0.0507, 0.6848, 0.818], ["H", "4e", 0.0645, 0.59, 0.0544], ["H", "4e", 0.138, 0.1027, 0.8267], ["H", "4e", 0.1236, 0.7379, 0.0609], ["H", "4e", 0.2258, 0.6582, 0.2167], ["H", "4e", 0.2529, 0.1748, 0.7234], ["H", "4e", 0.336, 0.5944, 0.527], ["H", "4e", 0.3776, 0.0546, 0.3107], ["H", "4e", 0.3818, 0.5937, 0.7009], ["H", "4e", 0.4633, 0.4743, 0.6323], ["P", "4e", 0.1842, 0.1972, 0.3731], ["N", "4e", 0.0466, 0.0746, 0.1496], ["N", "4e", 0.2156, 0.0895, 0.2794], ["S", "4e", 0.4662, 0.204, 0.5473]], "relaxed_in": "r²SCAN+rVV10", "starting_structure": "a measured one from the Crystallography Open Database"}, "values": {"sites": {"C1": {"Vzz_1e21_V_per_m2": 1.9, "asymmetry": 0.4}, "C2": {"Vzz_1e21_V_per_m2": 0.67, "asymmetry": 0.2}, "C3": {"Vzz_1e21_V_per_m2": 0.86, "asymmetry": 0.18}, "C4": {"Vzz_1e21_V_per_m2": -0.94, "asymmetry": 0.79}, "H1": {"Vzz_1e21_V_per_m2": 2.75, "asymmetry": 0.02, "isotope": "2H", "quadrupole_coupling_size_MHz": 0.19, "highest_NQR_line_MHz": 0.143}, "H2": {"Vzz_1e21_V_per_m2": 2.87, "asymmetry": 0.01, "isotope": "2H", "quadrupole_coupling_size_MHz": 0.198, "highest_NQR_line_MHz": 0.149}, "H3": {"Vzz_1e21_V_per_m2": 2.8, "asymmetry": 0.01, "isotope": "2H", "quadrupole_coupling_size_MHz": 0.194, "highest_NQR_line_MHz": 0.146}, "H4": {"Vzz_1e21_V_per_m2": 2.78, "asymmetry": 0.01, "isotope": "2H", "quadrupole_coupling_size_MHz": 0.192, "highest_NQR_line_MHz": 0.145}, "H5": {"Vzz_1e21_V_per_m2": 2.76, "asymmetry": 0.02, "isotope": "2H", "quadrupole_coupling_size_MHz": 0.191, "highest_NQR_line_MHz": 0.144}, "H6": {"Vzz_1e21_V_per_m2": 2.72, "asymmetry": 0.01, "isotope": "2H", "quadrupole_coupling_size_MHz": 0.188, "highest_NQR_line_MHz": 0.142}, "H7": {"Vzz_1e21_V_per_m2": 2.76, "asymmetry": 0.01, "isotope": "2H", "quadrupole_coupling_size_MHz": 0.191, "highest_NQR_line_MHz": 0.144}, "H8": {"Vzz_1e21_V_per_m2": 3.51, "asymmetry": 0.2, "isotope": "2H", "quadrupole_coupling_size_MHz": 0.243, "highest_NQR_line_MHz": 0.194}, "H9": {"Vzz_1e21_V_per_m2": 2.69, "asymmetry": 0.02, "isotope": "2H", "quadrupole_coupling_size_MHz": 0.186, "highest_NQR_line_MHz": 0.14}, "H10": {"Vzz_1e21_V_per_m2": 2.73, "asymmetry": 0.02, "isotope": "2H", "quadrupole_coupling_size_MHz": 0.189, "highest_NQR_line_MHz": 0.142}, "P": {"Vzz_1e21_V_per_m2": 5.5, "asymmetry": 0.1}, "N1": {"Vzz_1e21_V_per_m2": -10.3, "asymmetry": 0.41, "Vzz_axis": "at 43° to its shortest bond (to C)", "isotope": "14N", "quadrupole_coupling_size_MHz": 5.1, "highest_NQR_line_MHz": 4.35}, "N2": {"Vzz_1e21_V_per_m2": -10.2, "asymmetry": 0.49, "Vzz_axis": "at 84° to the line to its nearest atom, an H", "isotope": "14N", "quadrupole_coupling_size_MHz": 5.04, "highest_NQR_line_MHz": 4.39}, "S": {"Vzz_1e21_V_per_m2": 18.8, "asymmetry": 0.1, "isotope": "33S", "quadrupole_coupling_size_MHz": 31.5, "highest_NQR_line_MHz": 15.8}}}, "ground_state": {"method": "r²SCAN+rVV10", "program": "dft", "energy_above_hull_meV_per_atom": 147, "magnetic_order": "none"}, "notes_on_the_results": {"notes": ["By Löwdin's projections, N1's p orbital along the axis of Vzz holds 1.58 electrons, and the two across it 1.10 each on average; N2's p orbital along the axis of Vzz holds 1.71 electrons, and the two across it 1.22 each on average. These counts move charge from anions to cations, so they compare only between sites with like neighbours, and to about 0.03 electron. In our tests such counts followed large changes of a gradient, but not always those of about 10%."]}, "run_times": {"this_property": ["r²SCAN+rVV10 single point with electric field gradients (72 atoms, 60 k-points): 22 s on 16 vCPUs (AMD EPYC).", "r²SCAN+rVV10 single point (72 atoms, 60 k-points): 40 s on 16 vCPUs (AMD EPYC).", "Together these used 17 vCPU-minutes."]}}